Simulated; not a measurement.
{"formula": "SrPbBi2TiNb2O12", "space_group": "I4mm", "property": "relaxed structure and formation energy", "method": {"name": "r²SCAN", "program": "dft", "known_error": "On oxides and halides in our tests, it missed measured formation enthalpies by 0.07 eV per atom and volumes by 1% on average. Its competing phases and elements may have used any of our builds. Put on one zero, their energies agreed within 0.13 meV per atom in nine of ten, but about one magnetic run in fifty ended in another state."}, "notes": ["A learned potential took the relaxation's first steps, and DFT finished it. No distortion of lower symmetry was looked for, except any that an order of spins or orbitals brings, so the crystal may be unstable against one.", "The values with spin–orbit coupling rest on a further run, with no atom moved. All the others leave it out. In our tests on four compounds of Pb, formation energies lay 0.12 eV per atom below measured enthalpies on average without the coupling, and 0.03 below with it.", "The hull is built from a list of measured and predicted phases of these elements, in the same method. Most of those were relaxed by a learned potential and then loosely by DFT, which in a few left the potential's cell as it was.", "In our tests the cohesive energies of 22 transition metals missed by 0.4 eV per atom on average, and a compound carries its elements' errors in proportion.", "Without spin–orbit coupling, which lowers free atoms of Tl, Pb, Bi and Po, the cohesive energy is too high.", "A label such as Bi1 counts that element's sites, in the structure's order.", "Our list of phases has no other structure of this formula, so none was compared.", "The relaxed crystal is itself among the listed phases, one from the Materials Project.", "The gap in r²SCAN is typically 20 to 30% too narrow, by our tests."], "values": {"formation_energy_eV_per_atom": -2.483, "energy_above_hull_meV_per_atom": 25, "cohesive_energy_eV_per_atom": 5.68, "band_gap_eV": 1.62, "gap_is_direct": false, "least_direct_gap_eV": 2.28, "density_g_per_cm3": 7.6, "volume_Å3_per_atom": 13.09, "magnetic_order": "none", "formation_energy_with_spin_orbit_eV_per_atom": -2.414, "band_gap_with_spin_orbit_eV": 1.61, "least_direct_gap_with_spin_orbit_eV": 2.27, "dimensions_of_bonding": 3, "is_polar": true, "nearest_neighbours_Å": {"Nb–O": 1.86, "Ti–O": 1.94, "Bi–O": 2.3, "Sr–O": 2.73, "Pb–O": 2.75}, "neighbours": {"Sr": "12 O (4 at 2.73, 4 at 2.75 and 4 at 2.77 Å) [SrO₁₂ cuboctahedron]", "Pb": "12 O (4 at 2.75, 4 at 2.77 and 4 at 2.84 Å) [PbO₁₂ cuboctahedron]", "Bi1 and Bi2": "8 O (4 at 2.30 to 2.31 and 4 at 2.90 to 2.93 Å) [1 more O at 3.31 to 3.39 Å]", "Ti": "6 O (1 at 1.94, 4 at 1.96 and 1 at 1.98 Å) [TiO₆ octahedron]", "Nb1 and Nb2": "6 O at 1.86 to 2.18 Å [NbO₆ octahedron, uneven bonds, angles 83 to 97°]", "O1 and O4": "1 Nb at 1.86 to 1.87 Å and 4 Bi at 2.90 to 2.93 Å", "O2": "1 Ti at 1.94 Å, 1 Nb at 2.16 Å (Ti–O–Nb 180°) and 4 Sr at 2.77 Å", "O3": "1 Ti at 1.98 Å, 1 Nb at 2.18 Å (Ti–O–Nb 180°) and 4 Pb at 2.77 Å", "O5": "2 Ti at 1.96 Å (179° apart), 2 Sr at 2.73 Å and 2 Pb at 2.75 Å", "O6": "2 Nb at 1.97 Å (169° apart) and 2 Pb at 2.84 Å", "O7": "4 Bi (2 at 2.30 and 2 at 2.31 Å)", "O8": "2 Nb at 1.97 Å (166° apart) and 2 Sr at 2.75 Å"}, "shortest_distances_of_other_pairs_Å": {"Pb–Ti": 3.36, "Sr–Ti": 3.37, "Sr–Nb": 3.52, "Pb–Nb": 3.57, "Bi–Bi": 3.69, "Sr–Pb": 3.83, "Bi–Nb": 3.9, "Sr–Sr": 3.91, "Pb–Pb": 3.91, "Ti–Ti": 3.91, "Nb–Nb": 3.91}, "lowest_mixture_of_other_formulas": [{"formula": "SrBi2Nb2O9", "space_group": "Cmc2_1", "share_of_atoms": 0.737, "formation_energy_eV_per_atom": -2.495, "structure_is_from": "the Materials Project"}, {"formula": "PbTiO3", "space_group": "P4mm", "share_of_atoms": 0.263, "formation_energy_eV_per_atom": -2.544, "structure_is_from": "the Materials Project"}], "energy_above_that_mixture_meV_per_atom": 25}, "structure": {"cell": {"a": 3.912, "c": 32.517}, "sites": [["Sr", "2a", 0, 0, -0.0001], ["Pb", "2a", 0, 0, 0.1178], ["Bi", "2a", 0, 0, 0.2715], ["Bi", "2a", 0, 0, 0.8464], ["Ti", "2a", 0, 0, 0.559], ["Nb", "2a", 0, 0, 0.433], ["Nb", "2a", 0, 0, 0.687], ["O", "2a", 0, 0, 0.3758], ["O", "2a", 0, 0, 0.4993], ["O", "2a", 0, 0, 0.6199], ["O", "2a", 0, 0, 0.7446], ["O", "4b", 0, 0.5, 0.0585], ["O", "4b", 0, 0.5, 0.1812], ["O", "4b", 0, 0.5, 0.3094], ["O", "4b", 0, 0.5, 0.4404]], "relaxed_in": "r²SCAN", "before_relaxation": {"source": "a calculated one from the Materials Project", "space_group": "I4mm", "cell": {"a": 3.949, "c": 33.032}, "sites": [["Sr", "2a", 0, 0, 0], ["Pb", "2a", 0, 0, 0.1172], ["Bi", "2a", 0, 0, 0.272], ["Bi", "2a", 0, 0, 0.8463], ["Ti", "2a", 0, 0, 0.5588], ["Nb", "2a", 0, 0, 0.4324], ["Nb", "2a", 0, 0, 0.6883], ["O", "2a", 0, 0, 0.3748], ["O", "2a", 0, 0, 0.4993], ["O", "2a", 0, 0, 0.6195], ["O", "2a", 0, 0, 0.7459], ["O", "4b", 0, 0.5, 0.0581], ["O", "4b", 0, 0.5, 0.1815], ["O", "4b", 0, 0.5, 0.3095], ["O", "4b", 0, 0.5, 0.4404]]}}, "notes_on_the_results": {"notes": ["Through its 12 O, Sr shares faces with 4 Sr, 1 Pb, 4 Ti and 4 Nb, and corners with 4 Sr and 4 Pb. Through its 12 O, Pb shares faces with 1 Sr, 4 Pb, 4 Ti and 4 Nb, and corners with 4 Sr and 4 Pb. Through its 8 O, each Bi shares faces with 4 Bi, edges with 4 Bi, and corners with 4 Bi and 4 Nb. Through its 6 O, Ti shares faces with 4 Sr and 4 Pb, and corners with 4 Ti (Ti–O–Ti 179°) and 2 Nb. Through its 6 O, Nb1 shares faces with 4 Sr, and corners with 4 Bi, 1 Ti and 4 Nb (Nb–O–Nb 166°). Through its 6 O, Nb2 shares faces with 4 Pb, and corners with 4 Bi, 1 Ti and 4 Nb (Nb–O–Nb 169°).", "The strongest bonds, judged by their lengths, form layers, but the longer bonds between those, of which the shortest is Bi–O at 2.90 Å, add up to enough for the network to count as three-dimensional. They wouldn't if all were about 0.1 Å longer, so calling it three-dimensional says little about how firmly the layers hold.", "The formation energy is relative to fcc Sr (ferromagnetic in r²SCAN, unlike the real metal; the moments lower that metal by about 8 meV per Sr atom), fcc Pb, rhombohedral Bi, ω-Ti (lower in r²SCAN than its usual form), bcc Nb and O₂ molecules.", "No moments survive from a start with parallel spins.", "The band gap is indirect, from the zone-boundary point k = (0.5, 0, 0.5) to the zone-boundary point k = (0, 0, 1). The least direct gap lies at the zone-boundary point k = (0, 0, 1). Here k is in the reciprocal axes of the conventional cell."]}, "run_times": {"relaxation_and_ground_state": ["The learned potential PET-MAD, first guess at the structure, which DFT may not use (19 atoms): 14 s on 4 vCPUs (AMD EPYC).", "r²SCAN single point, 2 runs (19 atoms): 18 s (25 k-points) and 30 s (49 k-points, spin-polarised) on 4 vCPUs (Intel Xeon).", "r²SCAN relaxation (19 atoms, 49 k-points, 13 steps): 78 s on 4 vCPUs (Intel Xeon).", "r²SCAN relaxation (19 atoms, 200 k-points, 2 steps): 20 s on 16 vCPUs (Intel Xeon).", "r²SCAN single point with band energies (19 atoms, 49 k-points, bands at 44 k-points): 14 s on 16 vCPUs (Intel Xeon).", "r²SCAN single point with band energies (19 atoms, 49 k-points, bands at 14 k-points): 35 s on 4 vCPUs (Intel Xeon).", "r²SCAN+SOC single point with band energies (19 atoms, 25 k-points, bands at 9 k-points): 19 s on 16 vCPUs (Intel Xeon).", "Together these used 26 vCPU-minutes."]}}